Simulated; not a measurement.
{"material": "amorphous Hf₃₇Al₃₃Sc₃₀ oxide", "nominal_atomic_percent": {"Al": 12.29, "Hf": 13.78, "O": 62.76, "Sc": 11.17}, "how_its_cells_were_made": "The learned potential PET-MAD-S 1.6 cooled 6 melts of about 102 atoms (starting temperature 3900 to 4500 K) at 86 to 99 K/ps, with its pressure corrected to DFT's, to 45% of their starting temperature, and then to 300 K in a few ps. VASP, in r²SCAN+rVV10 without spin, then relaxed each glass's atoms and volume at 0 K. Springs kept the hot anions from pairing. So fast a quench leaves more disorder than a real glass has, and the composition may really crystallise or unmix.", "cell": "Number 6 of 6. One cell's values scatter about the glass's.", "atoms_in_the_cell": {"Al": 12, "Hf": 14, "O": 64, "Sc": 12}, "structure": {"method": "A learned potential's quench, last relaxed in r²SCAN+rVV10 by our DFT code.", "cubic_cell_side_angstrom": 10.555, "positions_angstrom": {"Al": [[9.4, 2.03, 4.64], [6.83, 0.45, 6.68], [10.36, 5.19, 9.2], [5.21, 3.44, 2.31], [1.45, 2.48, 8.65], [10.31, 1.38, 1.46], [2.24, 10.04, 8.42], [7.15, 6.61, 1.83], [7.15, 4.36, 9.87], [6.48, 6.36, 7.61], [7.06, 8.31, 9.45], [5.04, 9.16, 7.88]], "Hf": [[9.51, 0.09, 8.95], [7.56, 4.64, 5.03], [5.3, 3.14, 7.78], [7.04, 1.03, 3.22], [2.17, 6.44, 2.42], [9.01, 9.44, 1.49], [0.3, 4.87, 5.53], [1.71, 3.27, 2.82], [3.86, 0.72, 3.74], [1.64, 1.62, 5.78], [4.35, 5.52, 4.95], [9.94, 7.69, 7.82], [2.42, 8.23, 5.65], [2.5, 5.04, 7.75]], "O": [[0.39, 8.19, 6.07], [9.13, 5.88, 5.47], [0.49, 5.72, 3.67], [2.14, 7.99, 3.74], [4.98, 0.51, 0.73], [2.91, 2.36, 4.48], [9.01, 9.43, 7.32], [5.98, 5.16, 8.82], [6.31, 7.58, 0.37], [7.91, 1.01, 8.0], [8.82, 4.33, 9.21], [0.26, 10.24, 0.91], [10.09, 9.07, 3.39], [0.98, 7.78, 1.47], [5.44, 7.54, 8.43], [1.42, 1.21, 2.45], [0.2, 5.68, 7.49], [4.24, 4.56, 6.67], [1.92, 1.97, 10.29], [4.27, 7.52, 5.21], [2.84, 9.65, 10.0], [5.36, 2.04, 3.59], [0.65, 9.26, 8.67], [2.17, 1.06, 7.7], [5.7, 4.54, 3.78], [2.56, 10.35, 5.07], [8.59, 9.07, 10.01], [10.43, 0.8, 5.45], [6.08, 9.42, 6.49], [9.16, 0.95, 2.86], [10.31, 3.14, 1.73], [6.95, 3.73, 6.78], [7.95, 7.12, 8.26], [6.54, 2.76, 9.41], [8.06, 5.53, 3.16], [7.12, 10.15, 1.7], [4.77, 4.6, 0.83], [3.33, 9.94, 2.31], [3.32, 9.08, 7.41], [7.83, 0.72, 5.18], [1.22, 4.19, 9.3], [8.11, 8.24, 4.73], [1.78, 4.77, 1.34], [2.24, 6.07, 5.98], [8.05, 2.96, 3.87], [3.56, 7.32, 1.1], [6.35, 6.19, 5.85], [7.45, 5.15, 0.81], [10.34, 1.86, 8.43], [3.49, 3.41, 8.73], [5.55, 10.06, 3.75], [5.35, 1.4, 6.93], [6.11, 9.84, 9.16], [2.94, 6.33, 9.23], [8.88, 1.06, 0.17], [8.64, 7.56, 1.83], [9.29, 3.39, 5.98], [3.02, 4.92, 3.58], [3.54, 2.61, 1.87], [5.94, 7.46, 2.87], [0.46, 3.04, 4.41], [6.79, 2.56, 1.62], [1.49, 3.41, 6.85], [0.02, 6.87, 9.63]], "Sc": [[3.03, 0.68, 0.73], [8.44, 3.81, 2.04], [6.7, 0.96, 10.48], [2.98, 3.76, 0.13], [8.63, 2.87, 7.78], [6.16, 8.27, 4.76], [1.78, 7.86, 10.24], [4.73, 6.36, 10.28], [1.31, 9.52, 2.64], [9.43, 7.04, 3.67], [9.41, 9.6, 5.32], [5.18, 9.01, 1.75]]}}, "density": {"method": "The volume that VASP's r²SCAN+rVV10 gave after the learned potential's quench.", "known_error": "It was 4% from the measured density (root mean square) in 45 oxide glasses and dense films.", "g_per_cm3": 6.19}, "thermal_conductivity": {"method": "Calculated by the harmonic theory of Allen and Feldman, in r²SCAN+rVV10 without spin, by our plane-wave PAW DFT code. That relaxed the cell's atoms again at its volume, to 0.003 eV/Å, and found its force constants by perturbation theory, at 500 eV and Γ. They were interpolated to 4×4×4 wavevectors, with the long-ranged forces of the Born charges. A mode's diffusivity sums its couplings to the others by the heat flux, and we gave that sum's delta function a Gaussian's standard deviation of 1.2 meV, which is four spacings of the lower half of the modes. The modes have Bose–Einstein statistics, and the structure is frozen at every temperature. Anharmonicity, the long free paths of sound waves, any electrons' heat and a film's interfaces are left out.", "known_error": "It usually reads low, and it failed its check on films. For about 55 bulk oxide glasses at room temperature, it gave a median 0.8 of the measured value, and 0.65 to 1.1 for eight in ten. About a quarter of those were measured as diffusivities, which we multiplied by our own heat capacities. For 19 oxide and nitride films the median was 0.8 too, but that range was 0.5 to 1.6, and it predicted the changes between one laboratory's films no better than assuming none. In–Zn and In–Ga–Zn oxides read 0.45 to 0.75, and no oxide of Hf or Zr could be checked. Other temperatures are nearly unchecked, and the cold values can be much lower still, as Si₃N₄'s was at 100 K.", "cautions": ["Some of these results are doubtful; see the notes after them."], "at_300_k_w_per_m_k": 0.993, "along_x_y_and_z_at_300_k_w_per_m_k": [1.01, 1.02, 0.948], "by_temperature_w_per_m_k": {"100 K": 0.419, "150 K": 0.629, "200 K": 0.79, "250 K": 0.908, "300 K": 0.993, "400 K": 1.1, "500 K": 1.16, "600 K": 1.2}, "notes_on_the_results": {"cautions": ["In this cell, some interpolated modes away from Γ are imaginary, and are left out."]}}, "dielectric_response": {"method": "Perturbation theory in r²SCAN+rVV10 by our DFT code, on a shifted 2×2×2 mesh, with the ions' part from the harmonic modes at Γ. One soft mode can dominate that part in a cell.", "known_error": "These weren't themselves checked against measurements. In 356 oxide cells both constants were a median 2% above those of a method in VASP, whose static constant erred by about 25% against measured oxides. That one was 1.6 to 1.8 times too high for five of nine films with much La or Zr, and only 0.4 to 0.6 of the four highest measured constants, those of Nb₂O₅, SrTa₂O₆, LaLuO₃ and a bismuth borate.", "electronic_dielectric_constant": 3.98, "static_dielectric_constant": 20.8, "mean_born_charges_e": {"Al": 2.98, "Hf": 4.81, "O": -2.31, "Sc": 3.73}}, "run_times": ["r²SCAN+rVV10 relaxation, perturbation theory with a field and Allen–Feldman sums in our DFT code (102 atoms): 692 s on 16 vCPUs (Intel Xeon)."]}